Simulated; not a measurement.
{"formula": "Ti2NbRh", "space_group": "P4/mmm", "property": "orbital make-up of the electronic states", "method": {"name": "r²SCAN, with Löwdin's projections of the states", "program": "our DFT code", "known_error": "In our tests on 61 crystals, our DFT code and VASP agreed within 0.05 eV on a centre and 1 point on a share nine times in ten, but another choice of orbitals often changes a share by 10 to 60% of itself, and typically moves a centre by 0.1 eV, or by 0.3 for an early metal's d and 0.7 for a metal's p."}, "notes": ["Our DFT code projects the states on free atoms' orbitals, made orthogonal by Löwdin's method, and our own script averages over energy, so counts and shares are approximate.", "A shell's centre is the mean energy of the middle 80% of its filled states, over all its element's atoms, and its marks are the means around their 10% and 90% points. Its count includes its share of the bonds, so a formally empty shell has one too.", "Energies are from the Fermi level, and states are counted down to −12 eV, or −17 for Ti 3d and Nb 4d. A shell may have gaps between its marks, so its centre is a mean and needn't be a level. Weight in a distant band can pull a mark far out, and the centre too.", "Densities of states are of both spins, and are converged to about 5%, except beside narrow peaks and in dips. Those at the Fermi level are averaged over about 0.1 eV, so beside a steep edge they take in its tail.", "The rest of the states lies in shells that aren't named, such as most elements' outer s, or in no orbital, as between the atoms. Most metals' empty p shells aren't projected on, so their neighbours' counts and shares take in part of that weight."], "structure": {"cell": {"a": 3.112, "c": 6.586}, "sites": [["Ti", "2g", 0, 0, 0.2633], ["Nb", "1c", 0.5, 0.5, 0], ["Rh", "1d", 0.5, 0.5, 0.5]], "relaxed_in": "r²SCAN", "starting_structure": "a calculated one from the Alexandria database"}, "values": {"filled_shells": {"Ti 3d": {"electrons_per_atom": 2.8, "centre_eV": -1.81, "lower_mark_eV": -4.0, "upper_mark_eV": -0.3}, "Nb 4d": {"electrons_per_atom": 4.5, "centre_eV": -1.71, "lower_mark_eV": -3.5, "upper_mark_eV": -0.4}, "Rh 4d": {"electrons_per_atom": 8.3, "centre_eV": -3.33, "lower_mark_eV": -4.4, "upper_mark_eV": -1.8}}, "states_at_the_fermi_level_per_eV_per_atom": 1.02, "mean_states_per_eV_per_atom_in_ranges_from_the_fermi_level": {"−1.5 to 0 eV": 1.02, "−0.3 to 0 eV": 0.98, "0 to 0.3 eV": 0.84, "0 to 1.5 eV": 1.1}, "shares_at_the_fermi_level_percent": {"Ti 3d": 51, "Nb 4d": 22, "Rh 4d": 11, "the rest": 15}, "states_at_the_fermi_level_per_eV_per_atom_of_its_element": {"Ti 3d": 1.05, "Nb 4d": 0.91, "Rh 4d": 0.45}}, "ground_state": {"method": "r²SCAN", "program": "our DFT code", "energy_above_hull_meV_per_atom": 49, "magnetic_order": "none"}, "notes_on_the_results": {"notes": ["Within 1.5 eV of the Fermi level the density of states, per eV and atom and averaged over about 0.1 eV, is highest (1.69) at +1.20 eV. Within 1.5 eV of the Fermi level it is lowest (0.62) at +0.35 eV."]}, "run_times": {"this_property": ["Our DFT code, r²SCAN single point with density of states (4 atoms, 726 k-points, 4,410-point k-mesh for the density of states): 15 s on 4 vCPUs (AMD EPYC)."]}}